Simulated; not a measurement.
{"formula": "FeTiO3", "space_group": "P1", "property": "the band gap in LAK, TASK, mTASK or HLE17, semilocal stand-ins for a hybrid", "method": {"name": "a meta-GGA made for gaps, starting from the crystal as relaxed in r²SCAN+U (U = 2.5 eV on Fe and 1.4 eV on Ti)", "program": "VASP 6.6.1", "settings": {"functional": "mTASK"}, "run_in": "mTASK", "in_general": "Each meta-GGA is self-consistent on the ground state's structure and magnetic order, without spin–orbit coupling. Against measured gaps, our mean signed errors for s–p semiconductors and for insulators over 4.5 eV were: TASK +0.1 and −0.5 eV, mTASK +0.4 and +0.5, LAK −0.2 and −2.4, HLE17 −0.3 and −1.7, and r²SCAN −0.6 and −2.5. All were low for oxides with empty d shells, and TASK averaged −0.7 in oxides and fluorides. VASP gives the levels, and our own scripts find the band edges. Any check in GPAW calls Libxc through a wrapper of our own for LAK and HLE17, and makes some of its PAW files afresh."}, "values": {"band_gap_in_mTASK_in_eV": 0.95, "excess_of_the_least_direct_gap_over_the_band_gap_in_mTASK_in_eV": 0.07}, "structure": {"cell": {"a": 5.078, "b": 5.108, "c": 5.515, "alpha": 116.76, "beta": 90.01, "gamma": 119.75}, "sites": [["Fe", "1a", 0, 0, 0], ["Fe", "1a", 0.2949, 0.5789, 0.8706], ["Ti", "1a", 0.501, 0.9979, 0.497], ["Ti", "1a", 0.7912, 0.5811, 0.374], ["O", "1a", 0.0818, 0.7764, 0.1919], ["O", "1a", 0.2027, 0.8017, 0.6663], ["O", "1a", 0.426, 0.5145, 0.2059], ["O", "1a", 0.585, 0.4562, 0.6677], ["O", "1a", 0.6946, 0.1242, 0.2058], ["O", "1a", 0.8633, 0.0686, 0.6753]], "relaxed_in": "r²SCAN+U (U = 2.5 eV on Fe and 1.4 eV on Ti)", "starting_structure": "a measured one from the Crystallography Open Database"}, "notes_on_the_results": {"notes": ["Band gap in mTASK, by VASP, on the structure and in the magnetic order that r²SCAN+U gave: 0.95 eV, indirect. The least direct gap is 1.03 eV. That is in the zone of the magnetic cell, which is twice as large as the crystal's primitive cell and folds its bands. It has no U, but was started by a run in r²SCAN with one, in the ground state's filling of the d orbitals, and kept that filling.", "Band gap in r²SCAN+U itself, by our DFT code in the ground state: 1.99 eV, indirect.", "Moments within atomic spheres in mTASK: Fe 3.52 μB (r²SCAN+U has 3.41)."]}, "run_times": {"this_calculation": ["VASP, mTASK ground state and band-edge search, including its r²SCAN+U start (20 atoms, 48 k-points, spin-polarised): 5.1 h on 16 vCPUs (AMD EPYC)."]}}